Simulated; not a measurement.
{"material": "amorphous Al₂O₃ on InAs", "family": "amorphous insulators on silicon, germanium and other cubic channels", "design": {"channel": "InAs", "host": "Al", "guest": null, "share": 0.1, "nitrogen": 0}, "what": "one periodic stack of amorphous Al₂O₃ and InAs(001), with two interfaces", "formula": "Al74In48As40O123", "method": "A stack is periodic, with two abrupt interfaces on InAs(001), and has no native oxide, interlayer, hydrogen or fixed charge. Both of the channel's faces end in In. The insulator has just enough extra anions to take the electrons of the faces' cut bonds. The insulator was melted and quenched between the faces by the learned potential PET-MAD, with every mass set to 25 u, under restraints that keep the channel whole, its back bonds free of anions, the anions apart and the film unpolarised. Then r²SCAN relaxed it for up to about eight steps at one k-point, with the channel's inner planes held, and lined up the two sides by the potentials at their atoms. The insulator's edges are medians over 6 cells of the glass alone, which PET-MAD quenched and r²SCAN relaxed. They are from PBE0 with 1/ε∞ of exact exchange, in one snapshot of PET-MAD's zero-point and 300 K vibrations. The channel's edges are HSE06's at r²SCAN's lattice, with the valence edge raised as spin–orbit coupling raises r²SCAN's. The code is our DFT code, but for the channel's lattice and spin–orbit shift and the glass's ε∞, which are VASP's.", "check_against_measurements": {"summary": "This method failed its check, against internal photoemission from one group on 12 channels and photoemission from seven groups on silicon. Between channels, a change in the insulator's conduction edge over the channel's valence edge was 0.68 eV off (root mean square), where 0.5 was allowed and predicting no change gives 0.70. A change of insulator was 0.69 eV off for electrons, against 0.64, and 0.87 for holes, against 0.92. Without silica, both were about twice as far off as predicting no change. Against internal photoemission, the conduction edges of insulators other than silica lay 0.5 eV too low on silicon, on average, and 0.5 eV too high on germanium. Barriers for holes were 0.7 eV too high on average, and Al₂O₃'s and HfO₂'s on silicon 0.9 to 2.3 eV too high. Nine of the alloy channels weren't compared, SiGe among them. The channel's gap, which the barrier for electrons subtracts, is unchecked, as are the density, the permittivity and the bonds.", "properties": {}}, "caveats": ["The potential feels no long-range field, and it sets where the ions near the interface end up, and so the interface's dipole. Melting eight pairs again in r²SCAN moved their mean barriers by up to 0.7 eV, and the standard errors leave that out.", "A stack has a gap if r²SCAN gives it over 0.3 eV at its one k-point. The others are averaged in, and the mean is unsound if they are the majority.", "By our own rule, a cell is partly crystallised if its cations' strongest Bragg peak is over half a perfect crystal's. Glassy ones have 0.15 to 0.4 of it, and some lie between.", "The hybrid's gaps of these glasses can miss those of real films by about 2 eV either way. Silica's is 9.9 eV against a measured 8.9 (Afanas'ev and Stesmans, 2000)."], "against_photoemission": "In this design's mean, the insulator's conduction edge over the channel's valence edge is 0.14 eV above one group's measured value, and the barrier for holes is 1.06 eV above what follows from that group's gap of the insulator.", "this_stack": {"electron_barrier_ev": 3.642, "hole_barrier_ev": 3.371, "r2scan_gap_at_one_k_point_ev": 1.077}, "mean_of_all_stacks": {"electron_barrier_ev": 3.353, "hole_barrier_ev": 3.661, "percent_with_a_gap": 100.0}, "partly_crystallised": false, "strongest_bragg_peak_of_the_cations": 0.166, "mean_atom_of_the_channel_faces": {"bonds_to_insulator_anions": 2.562, "bonds_to_insulator_cations": 0.625, "bonds_along_the_face": 0.0, "share_with_under_four_bonds": 0.0}, "largest_force_left_ev_angstrom": 0.129, "quench_ps": 13.8, "structure_from_learned_potential": {"lattice_angstrom": [[12.219, 0.0, 0.0], [0.0, 12.219, 0.0], [0.0, 0.0, 33.012]], "sites_fractional": [["In", 0.0155, 0.0059, 0.4622], ["In", 0.2354, 0.2696, 0.4677], ["In", 0.9954, 0.5059, 0.446], ["In", 0.2909, 0.7858, 0.4392], ["In", 0.5033, 0.0162, 0.4608], ["In", 0.7589, 0.2808, 0.4769], ["In", 0.4653, 0.4903, 0.4625], ["In", 0.7463, 0.7749, 0.4658], ["As", 0.1249, 0.3704, 0.4101], ["As", 0.3775, 0.1518, 0.4197], ["As", 0.1264, 0.8888, 0.4085], ["As", 0.3919, 0.6259, 0.4078], ["As", 0.6218, 0.3785, 0.4231], ["As", 0.8766, 0.1415, 0.4226], ["As", 0.6265, 0.8891, 0.415], ["As", 0.8685, 0.6497, 0.4143], ["In", 0.9946, 0.244, 0.3686], ["In", 0.2642, 0.0178, 0.3698], ["In", 0.0033, 0.7543, 0.367], ["In", 0.2513, 0.5015, 0.3679], ["In", 0.5074, 0.2571, 0.3703], ["In", 0.7612, 0.0117, 0.3722], ["In", 0.5143, 0.7631, 0.3663], ["In", 0.749, 0.5046, 0.3724], ["As", 0.125, 0.125, 0.3239], ["As", 0.375, 0.375, 0.3239], ["As", 0.125, 0.625, 0.3239], ["As", 0.375, 0.875, 0.3239], ["As", 0.625, 0.125, 0.3239], ["As", 0.875, 0.375, 0.3239], ["As", 0.625, 0.625, 0.3239], ["As", 0.875, 0.875, 0.3239], ["In", 0.0, 0.0, 0.2776], ["In", 0.25, 0.25, 0.2776], ["In", 0.0, 0.5, 0.2776], ["In", 0.25, 0.75, 0.2776], ["In", 0.5, 0.0, 0.2776], ["In", 0.75, 0.25, 0.2776], ["In", 0.5, 0.5, 0.2776], ["In", 0.75, 0.75, 0.2776], ["As", 0.125, 0.375, 0.2313], ["As", 0.375, 0.125, 0.2313], ["As", 0.125, 0.875, 0.2313], ["As", 0.375, 0.625, 0.2313], ["As", 0.625, 0.375, 0.2313], ["As", 0.875, 0.125, 0.2313], ["As", 0.625, 0.875, 0.2313], ["As", 0.875, 0.625, 0.2313], ["In", 0.0, 0.25, 0.1851], ["In", 0.25, 0.0, 0.1851], ["In", 0.0, 0.75, 0.1851], ["In", 0.25, 0.5, 0.1851], ["In", 0.5, 0.25, 0.1851], ["In", 0.75, 0.0, 0.1851], ["In", 0.5, 0.75, 0.1851], ["In", 0.75, 0.5, 0.1851], ["As", 0.125, 0.125, 0.1388], ["As", 0.375, 0.375, 0.1388], ["As", 0.125, 0.625, 0.1388], ["As", 0.375, 0.875, 0.1388], ["As", 0.625, 0.125, 0.1388], ["As", 0.875, 0.375, 0.1388], ["As", 0.625, 0.625, 0.1388], ["As", 0.875, 0.875, 0.1388], ["In", 0.9987, 0.9974, 0.0919], ["In", 0.2549, 0.2443, 0.0936], ["In", 0.0018, 0.5007, 0.0924], ["In", 0.2499, 0.7491, 0.0907], ["In", 0.505, 0.9945, 0.093], ["In", 0.7536, 0.2506, 0.0937], ["In", 0.4982, 0.5069, 0.0921], ["In", 0.7504, 0.7499, 0.0914], ["As", 0.1349, 0.3732, 0.0493], ["As", 0.3789, 0.1167, 0.0482], ["As", 0.1189, 0.8668, 0.0426], ["As", 0.3856, 0.6387, 0.0399], ["As", 0.6268, 0.3789, 0.049], ["As", 0.8949, 0.1442, 0.0485], ["As", 0.6245, 0.8774, 0.0396], ["As", 0.8947, 0.6439, 0.0483], ["In", 0.0242, 0.2604, 0.9938], ["In", 0.2372, 0.0075, 0.0024], ["In", 0.0355, 0.7297, 0.986], ["In", 0.2871, 0.4686, 0.0078], ["In", 0.5053, 0.2458, 0.006], ["In", 0.7526, 0.0336, 0.0094], ["In", 0.4658, 0.8, 0.987], ["In", 0.7757, 0.4969, 0.0141], ["O", 0.2449, 0.2764, 0.7535], ["Al", 0.6525, 0.4016, 0.6667], ["O", 0.7799, 0.2622, 0.8243], ["O", 0.4352, 0.838, 0.5522], ["O", 0.6379, 0.8876, 0.8515], ["Al", 0.4002, 0.6572, 0.7856], ["O", 0.6205, 0.7823, 0.5149], ["Al", 0.6247, 0.121, 0.5483], ["Al", 0.7003, 0.5479, 0.8241], ["Al", 0.8847, 0.0926, 0.9132], ["Al", 0.0132, 0.3716, 0.7676], ["O", 0.2531, 0.9197, 0.7077], ["O", 0.1123, 0.0751, 0.7425], ["Al", 0.1355, 0.114, 0.9323], ["Al", 0.3664, 0.9564, 0.6746], ["O", 0.2709, 0.075, 0.8588], ["Al", 0.2301, 0.823, 0.7498], ["O", 0.8745, 0.4151, 0.4844], ["O", 0.5903, 0.0917, 0.8175], ["O", 0.6832, 0.8865, 0.6789], ["O", 0.3108, 0.435, 0.4827], ["Al", 0.1513, 0.0187, 0.6929], ["O", 0.25, 0.3486, 0.8347], ["Al", 0.099, 0.9799, 0.7813], ["O", 0.4162, 0.6683, 0.8404], ["O", 0.6368, 0.5227, 0.8689], ["O", 0.2053, 0.5464, 0.871], ["O", 0.0367, 0.365, 0.9396], ["Al", 0.771, 0.3717, 0.7863], ["Al", 0.9028, 0.4691, 0.8658], ["O", 0.0654, 0.8672, 0.7507], ["O", 0.3048, 0.2152, 0.5253], ["O", 0.9053, 0.7814, 0.9493], ["O", 0.3747, 0.9109, 0.4713], ["Al", 0.7369, 0.988, 0.7098], ["O", 0.3788, 0.7827, 0.7601], ["Al", 0.2945, 0.9514, 0.8397], ["Al", 0.3605, 0.3857, 0.9286], ["Al", 0.9824, 0.1522, 0.5667], ["Al", 0.5134, 0.1737, 0.8571], ["O", 0.8388, 0.9179, 0.4771], ["O", 0.486, 0.9211, 0.7016], ["Al", 0.9362, 0.1627, 0.8185], ["Al", 0.1962, 0.5572, 0.7547], ["O", 0.4107, 0.367, 0.9786], ["O", 0.868, 0.9629, 0.8833], ["O", 0.6048, 0.855, 0.6022], ["O", 0.8333, 0.8823, 0.7282], ["Al", 0.7807, 0.7729, 0.6835], ["O", 0.7023, 0.6862, 0.811], ["O", 0.598, 0.2917, 0.8709], ["Al", 0.176, 0.6634, 0.5831], ["O", 0.2526, 0.5633, 0.5525], ["Al", 0.6453, 0.0911, 0.9316], ["O", 0.6937, 0.5874, 0.5655], ["O", 0.929, 0.5962, 0.8857], ["O", 0.9324, 0.0271, 0.5383], ["O", 0.4515, 0.4403, 0.8197], ["O", 0.7109, 0.2642, 0.7558], ["Al", 0.7366, 0.6, 0.6167], ["Al", 0.5774, 0.8876, 0.5492], ["Al", 0.9386, 0.4636, 0.9538], ["O", 0.681, 0.1229, 0.596], ["O", 0.4151, 0.8618, 0.637], ["O", 0.0435, 0.5725, 0.9571], ["Al", 0.6144, 0.644, 0.5254], ["O", 0.2353, 0.0072, 0.6376], ["O", 0.2541, 0.4798, 0.9456], ["Al", 0.9727, 0.615, 0.6565], ["Al", 0.9736, 0.8542, 0.7121], ["Al", 0.9743, 0.8827, 0.5479], ["Al", 0.164, 0.5792, 0.9246], ["O", 0.2243, 0.9168, 0.795], ["O", 0.4888, 0.811, 0.9119], ["Al", 0.1297, 0.2148, 0.7306], ["O", 0.5411, 0.0168, 0.5249], ["Al", 0.393, 0.7732, 0.5973], ["O", 0.7819, 0.3323, 0.6825], ["O", 0.6709, 0.9439, 0.9327], ["O", 0.1393, 0.1185, 0.4855], ["O", 0.7285, 0.693, 0.7258], ["O", 0.4039, 0.213, 0.8261], ["Al", 0.5931, 0.3671, 0.5657], ["O", 0.7476, 0.7379, 0.6324], ["O", 0.8243, 0.8412, 0.8109], ["O", 0.2811, 0.8443, 0.8778], ["Al", 0.3151, 0.3621, 0.7165], ["Al", 0.199, 0.9309, 0.5945], ["O", 0.2532, 0.9773, 0.5468], ["O", 0.8194, 0.5558, 0.9549], ["Al", 0.5555, 0.847, 0.6563], ["O", 0.4417, 0.4055, 0.5633], ["O", 0.9152, 0.5275, 0.5432], ["O", 0.6928, 0.3909, 0.5272], ["O", 0.9647, 0.5076, 0.6874], ["O", 0.7284, 0.133, 0.5095], ["Al", 0.2814, 0.2171, 0.8656], ["O", 0.421, 0.4769, 0.8931], ["Al", 0.5016, 0.8086, 0.7327], ["O", 0.5395, 0.7242, 0.6894], ["O", 0.8274, 0.4807, 0.8221], ["O", 0.9296, 0.119, 0.6154], ["Al", 0.8817, 0.9617, 0.8301], ["O", 0.3978, 0.0968, 0.671], ["Al", 0.613, 0.6048, 0.7057], ["O", 0.5829, 0.4619, 0.7112], ["Al", 0.7875, 0.0877, 0.6259], ["O", 0.3757, 0.2614, 0.903], ["O", 0.1666, 0.1614, 0.6798], ["O", 0.8231, 0.0727, 0.8039], ["Al", 0.7797, 0.5077, 0.5218], ["Al", 0.5267, 0.459, 0.7618], ["O", 0.7258, 0.9359, 0.5517], ["Al", 0.8157, 0.8864, 0.9274], ["O", 0.7757, 0.102, 0.6786], ["Al", 0.0226, 0.2798, 0.897], ["O", 0.6856, 0.5501, 0.6614], ["O", 0.1791, 0.7225, 0.9388], ["O", 0.1549, 0.2166, 0.8945], ["Al", 0.7582, 0.8462, 0.5952], ["O", 0.8811, 0.7804, 0.5669], ["Al", 0.565, 0.9477, 0.8104], ["O", 0.1555, 0.9725, 0.9357], ["O", 0.0543, 0.9158, 0.5923], ["O", 0.5408, 0.2371, 0.5472], ["O", 0.6515, 0.4541, 0.788], ["Al", 0.8551, 0.6635, 0.9225], ["Al", 0.7353, 0.782, 0.8487], ["O", 0.2456, 0.7889, 0.5927], ["Al", 0.2046, 0.1116, 0.533], ["O", 0.4378, 0.9074, 0.8339], ["Al", 0.2002, 0.5071, 0.5053], ["Al", 0.9716, 0.9832, 0.6288], ["O", 0.0103, 0.0197, 0.8189], ["Al", 0.2796, 0.1628, 0.6467], ["O", 0.0994, 0.4766, 0.7862], ["O", 0.7516, 0.1603, 0.9076], ["O", 0.0318, 0.3146, 0.7171], ["O", 0.5887, 0.2555, 0.6777], ["Al", 0.9685, 0.3939, 0.5273], ["O", 0.8493, 0.0048, 0.9574], ["O", 0.3325, 0.8873, 0.9675], ["O", 0.6228, 0.137, 0.9802], ["Al", 0.8002, 0.0078, 0.5152], ["O", 0.4873, 0.5796, 0.5175], ["O", 0.8792, 0.4052, 0.7539], ["Al", 0.4018, 0.2636, 0.5601], ["Al", 0.3487, 0.5316, 0.8484], ["O", 0.1242, 0.6066, 0.4753], ["O", 0.1817, 0.6927, 0.7433], ["O", 0.6257, 0.3871, 0.6147], ["O", 0.122, 0.1378, 0.5738], ["O", 0.7157, 0.6043, 0.4891], ["O", 0.5122, 0.6082, 0.758], ["Al", 0.3999, 0.5433, 0.5599], ["O", 0.102, 0.4057, 0.511], ["O", 0.2954, 0.5612, 0.7956], ["Al", 0.5357, 0.4265, 0.8648], ["Al", 0.1439, 0.4467, 0.8372], ["Al", 0.2331, 0.854, 0.9287], ["O", 0.4228, 0.637, 0.5975], ["O", 0.8965, 0.3873, 0.9968], ["Al", 0.952, 0.644, 0.5755], ["Al", 0.7501, 0.2811, 0.877], ["O", 0.2513, 0.7661, 0.5031], ["O", 0.9948, 0.1567, 0.9394], ["O", 0.8403, 0.3751, 0.8992], ["Al", 0.3305, 0.8774, 0.5198], ["O", 0.025, 0.956, 0.6767], ["O", 0.1765, 0.1571, 0.9811], ["O", 0.6716, 0.0756, 0.7418], ["O", 0.9311, 0.2705, 0.5467], ["Al", 0.3518, 0.3194, 0.7957], ["O", 0.7649, 0.7603, 0.8986], ["O", 0.07, 0.6924, 0.5477], ["O", 0.3445, 0.2954, 0.6712], ["O", 0.6062, 0.8563, 0.7695], ["O", 0.3802, 0.2032, 0.6073], ["Al", 0.1129, 0.7352, 0.5], ["Al", 0.4638, 0.221, 0.6577], ["Al", 0.4115, 0.7878, 0.8682], ["O", 0.2481, 0.4835, 0.7152], ["O", 0.0219, 0.2449, 0.791], ["Al", 0.7052, 0.212, 0.7059], ["Al", 0.5689, 0.9217, 0.897], ["O", 0.9302, 0.7436, 0.6811], ["O", 0.8341, 0.9434, 0.6245], ["O", 0.5363, 0.0683, 0.896], ["O", 0.0264, 0.3931, 0.8593], ["O", 0.0429, 0.8609, 0.5017], ["Al", 0.907, 0.3875, 0.7012], ["O", 0.8788, 0.5857, 0.6163], ["Al", 0.7043, 0.1469, 0.7884], ["O", 0.9372, 0.1797, 0.8708], ["O", 0.4266, 0.3598, 0.7514], ["O", 0.0734, 0.6354, 0.6182], ["Al", 0.7392, 0.7815, 0.7692]]}, "structure_after_r2scan": {"lattice_angstrom": [[12.219, 0.0, 0.0], [0.0, 12.219, 0.0], [0.0, 0.0, 33.012]], "sites_fractional": [["In", 0.0084, 0.9898, 0.4666], ["In", 0.2219, 0.2566, 0.4734], ["In", 0.9888, 0.4929, 0.448], ["In", 0.2829, 0.7772, 0.4419], ["In", 0.4961, 0.0056, 0.464], ["In", 0.7531, 0.2625, 0.4779], ["In", 0.4568, 0.4762, 0.4631], ["In", 0.7406, 0.7637, 0.4677], ["As", 0.1232, 0.3618, 0.4121], ["As", 0.3718, 0.1453, 0.423], ["As", 0.1224, 0.8844, 0.4101], ["As", 0.3864, 0.6194, 0.4097], ["As", 0.6175, 0.3687, 0.4241], ["As", 0.8748, 0.1305, 0.4244], ["As", 0.6223, 0.8822, 0.4169], ["As", 0.8663, 0.6414, 0.4159], ["In", 0.9904, 0.2399, 0.3699], ["In", 0.2604, 0.014, 0.3712], ["In", 0.9993, 0.7496, 0.3682], ["In", 0.246, 0.4964, 0.3688], ["In", 0.5008, 0.2506, 0.3716], ["In", 0.756, 0.0065, 0.3732], ["In", 0.5089, 0.7572, 0.3678], ["In", 0.744, 0.4988, 0.3735], ["As", 0.125, 0.125, 0.3239], ["As", 0.375, 0.375, 0.3239], ["As", 0.125, 0.625, 0.3239], ["As", 0.375, 0.875, 0.3239], ["As", 0.625, 0.125, 0.3239], ["As", 0.875, 0.375, 0.3239], ["As", 0.625, 0.625, 0.3239], ["As", 0.875, 0.875, 0.3239], ["In", 0.0, 0.0, 0.2776], ["In", 0.25, 0.25, 0.2776], ["In", 0.0, 0.5, 0.2776], ["In", 0.25, 0.75, 0.2776], ["In", 0.5, 0.0, 0.2776], ["In", 0.75, 0.25, 0.2776], ["In", 0.5, 0.5, 0.2776], ["In", 0.75, 0.75, 0.2776], ["As", 0.125, 0.375, 0.2313], ["As", 0.375, 0.125, 0.2313], ["As", 0.125, 0.875, 0.2313], ["As", 0.375, 0.625, 0.2313], ["As", 0.625, 0.375, 0.2313], ["As", 0.875, 0.125, 0.2313], ["As", 0.625, 0.875, 0.2313], ["As", 0.875, 0.625, 0.2313], ["In", 0.0, 0.25, 0.1851], ["In", 0.25, 0.0, 0.1851], ["In", 0.0, 0.75, 0.1851], ["In", 0.25, 0.5, 0.1851], ["In", 0.5, 0.25, 0.1851], ["In", 0.75, 0.0, 0.1851], ["In", 0.5, 0.75, 0.1851], ["In", 0.75, 0.5, 0.1851], ["As", 0.125, 0.125, 0.1388], ["As", 0.375, 0.375, 0.1388], ["As", 0.125, 0.625, 0.1388], ["As", 0.375, 0.875, 0.1388], ["As", 0.625, 0.125, 0.1388], ["As", 0.875, 0.375, 0.1388], ["As", 0.625, 0.625, 0.1388], ["As", 0.875, 0.875, 0.1388], ["In", 0.0012, 0.9939, 0.0915], ["In", 0.255, 0.2438, 0.0933], ["In", 0.0032, 0.4989, 0.0915], ["In", 0.2516, 0.7473, 0.0897], ["In", 0.505, 0.9919, 0.0917], ["In", 0.7532, 0.2494, 0.0938], ["In", 0.4989, 0.5056, 0.0915], ["In", 0.7495, 0.75, 0.0912], ["As", 0.1318, 0.3669, 0.0487], ["As", 0.3725, 0.1103, 0.0477], ["As", 0.1148, 0.8591, 0.042], ["As", 0.3888, 0.6371, 0.0385], ["As", 0.6212, 0.3699, 0.0486], ["As", 0.8889, 0.1359, 0.0488], ["As", 0.6183, 0.8669, 0.0387], ["As", 0.8923, 0.6425, 0.0481], ["In", 0.0146, 0.2473, 0.9949], ["In", 0.2336, 0.9987, 0.001], ["In", 0.0278, 0.7238, 0.9842], ["In", 0.2869, 0.4655, 0.0096], ["In", 0.4999, 0.2354, 0.0053], ["In", 0.747, 0.0217, 0.0102], ["In", 0.4657, 0.7919, 0.9806], ["In", 0.7709, 0.4904, 0.0166], ["O", 0.233, 0.2441, 0.7579], ["Al", 0.6457, 0.3872, 0.6663], ["O", 0.7403, 0.2341, 0.8246], ["O", 0.4258, 0.8236, 0.5544], ["O", 0.6318, 0.8679, 0.8487], ["Al", 0.3865, 0.6257, 0.7862], ["O", 0.6087, 0.7666, 0.5151], ["Al", 0.6192, 0.1044, 0.5525], ["Al", 0.687, 0.5141, 0.8229], ["Al", 0.8673, 0.0688, 0.9127], ["Al", 0.0005, 0.3399, 0.7699], ["O", 0.2423, 0.8894, 0.7097], ["O", 0.0979, 0.039, 0.7464], ["Al", 0.1129, 0.0979, 0.933], ["Al", 0.3574, 0.9292, 0.6779], ["O", 0.2506, 0.0551, 0.8553], ["Al", 0.2188, 0.7886, 0.7501], ["O", 0.8717, 0.395, 0.4855], ["O", 0.5783, 0.072, 0.8223], ["O", 0.6732, 0.8526, 0.6816], ["O", 0.3058, 0.4198, 0.4862], ["Al", 0.139, 0.9877, 0.6963], ["O", 0.2373, 0.3319, 0.8371], ["Al", 0.0889, 0.9388, 0.7835], ["O", 0.4003, 0.6417, 0.8406], ["O", 0.626, 0.4887, 0.8682], ["O", 0.1899, 0.5267, 0.8721], ["O", 0.0195, 0.3484, 0.9402], ["Al", 0.753, 0.3345, 0.7857], ["Al", 0.8842, 0.4407, 0.8661], ["O", 0.0516, 0.8301, 0.7526], ["O", 0.2972, 0.1993, 0.5306], ["O", 0.8919, 0.7602, 0.9482], ["O", 0.3656, 0.9026, 0.4743], ["Al", 0.7145, 0.9488, 0.7175], ["O", 0.3638, 0.748, 0.7598], ["Al", 0.2887, 0.9324, 0.8378], ["Al", 0.3428, 0.3685, 0.9311], ["Al", 0.971, 0.133, 0.5734], ["Al", 0.5014, 0.1471, 0.8586], ["O", 0.8344, 0.9071, 0.4796], ["O", 0.4769, 0.8919, 0.705], ["Al", 0.9497, 0.1193, 0.82], ["Al", 0.1805, 0.5262, 0.7549], ["O", 0.4049, 0.3594, 0.98], ["O", 0.8531, 0.9378, 0.8841], ["O", 0.595, 0.8349, 0.6043], ["O", 0.8194, 0.8497, 0.7328], ["Al", 0.7634, 0.7325, 0.683], ["O", 0.6947, 0.6528, 0.8127], ["O", 0.576, 0.2664, 0.8769], ["Al", 0.166, 0.6409, 0.587], ["O", 0.246, 0.5434, 0.5563], ["Al", 0.6278, 0.0655, 0.9328], ["O", 0.6909, 0.5713, 0.5636], ["O", 0.9095, 0.5687, 0.8853], ["O", 0.9247, 0.0078, 0.5435], ["O", 0.4391, 0.4153, 0.82], ["O", 0.6981, 0.2162, 0.753], ["Al", 0.7218, 0.559, 0.6168], ["Al", 0.5692, 0.8699, 0.5513], ["Al", 0.9403, 0.4557, 0.959], ["O", 0.6725, 0.0977, 0.6007], ["O", 0.4057, 0.838, 0.6396], ["O", 0.0388, 0.5635, 0.9577], ["Al", 0.6082, 0.6276, 0.5249], ["O", 0.2256, 0.982, 0.6411], ["O", 0.2457, 0.4716, 0.9482], ["Al", 0.9593, 0.5855, 0.6583], ["Al", 0.9562, 0.8221, 0.7147], ["Al", 0.9656, 0.861, 0.5511], ["Al", 0.1578, 0.5685, 0.9251], ["O", 0.2162, 0.8815, 0.7955], ["O", 0.4797, 0.7886, 0.9093], ["Al", 0.1146, 0.1807, 0.7373], ["O", 0.5352, 0.0022, 0.5285], ["Al", 0.3853, 0.7538, 0.5986], ["O", 0.7751, 0.3112, 0.6811], ["O", 0.6523, 0.9187, 0.9318], ["O", 0.1289, 0.1053, 0.4914], ["O", 0.7166, 0.6595, 0.7278], ["O", 0.3894, 0.1951, 0.8319], ["Al", 0.5908, 0.3571, 0.5664], ["O", 0.731, 0.704, 0.6314], ["O", 0.8136, 0.8102, 0.8123], ["O", 0.2746, 0.8288, 0.8771], ["Al", 0.2988, 0.3276, 0.7195], ["Al", 0.1895, 0.9073, 0.5978], ["O", 0.2421, 0.9602, 0.5509], ["O", 0.8133, 0.5345, 0.9563], ["Al", 0.5454, 0.8184, 0.658], ["O", 0.4387, 0.3884, 0.5687], ["O", 0.9095, 0.5082, 0.5438], ["O", 0.687, 0.3742, 0.5265], ["O", 0.9581, 0.4802, 0.6905], ["O", 0.7232, 0.117, 0.5139], ["Al", 0.2614, 0.1953, 0.8684], ["O", 0.405, 0.4511, 0.8933], ["Al", 0.4879, 0.7738, 0.734], ["O", 0.5265, 0.6938, 0.6899], ["O", 0.8119, 0.4443, 0.8214], ["O", 0.9142, 0.0916, 0.6216], ["Al", 0.8685, 0.9311, 0.831], ["O", 0.3905, 0.0696, 0.6745], ["Al", 0.5993, 0.5771, 0.7084], ["O", 0.5636, 0.4336, 0.7093], ["Al", 0.7723, 0.0524, 0.6318], ["O", 0.3393, 0.2394, 0.9104], ["O", 0.1578, 0.1304, 0.6857], ["O", 0.8248, 0.0502, 0.8049], ["Al", 0.774, 0.4923, 0.5216], ["Al", 0.5112, 0.4286, 0.761], ["O", 0.7195, 0.9115, 0.5538], ["Al", 0.7975, 0.863, 0.9276], ["O", 0.7433, 0.0678, 0.6855], ["Al", 0.9946, 0.2602, 0.8978], ["O", 0.6871, 0.5303, 0.6673], ["O", 0.1717, 0.7126, 0.9385], ["O", 0.1286, 0.1937, 0.8935], ["Al", 0.7476, 0.8168, 0.597], ["O", 0.8733, 0.7571, 0.5694], ["Al", 0.5683, 0.929, 0.8033], ["O", 0.1442, 0.9582, 0.9364], ["O", 0.045, 0.892, 0.5958], ["O", 0.5387, 0.2229, 0.5534], ["O", 0.6385, 0.4222, 0.7851], ["Al", 0.8411, 0.641, 0.922], ["Al", 0.7204, 0.754, 0.849], ["O", 0.237, 0.766, 0.5955], ["Al", 0.1947, 0.097, 0.5391], ["O", 0.433, 0.8884, 0.8324], ["Al", 0.1934, 0.4883, 0.5088], ["Al", 0.9599, 0.9543, 0.6324], ["O", 0.005, 0.979, 0.8226], ["Al", 0.2675, 0.1338, 0.6509], ["O", 0.0825, 0.4495, 0.7871], ["O", 0.7336, 0.1324, 0.9074], ["O", 0.0224, 0.2834, 0.7192], ["O", 0.5805, 0.2403, 0.6717], ["Al", 0.9624, 0.3726, 0.5295], ["O", 0.8327, 0.982, 0.9576], ["O", 0.3274, 0.8787, 0.9659], ["O", 0.6125, 0.1188, 0.981], ["Al", 0.7937, 0.9908, 0.5194], ["O", 0.4819, 0.5587, 0.5192], ["O", 0.8653, 0.3637, 0.7549], ["Al", 0.3972, 0.2456, 0.5648], ["Al", 0.3321, 0.5031, 0.8487], ["O", 0.1171, 0.5878, 0.4791], ["O", 0.168, 0.66, 0.7419], ["O", 0.6446, 0.4021, 0.6122], ["O", 0.1114, 0.1197, 0.5803], ["O", 0.7102, 0.5894, 0.4882], ["O", 0.4982, 0.5764, 0.7581], ["Al", 0.3947, 0.5254, 0.562], ["O", 0.0987, 0.382, 0.5139], ["O", 0.2796, 0.5319, 0.7961], ["Al", 0.5192, 0.3994, 0.8659], ["Al", 0.1274, 0.4261, 0.8386], ["Al", 0.2265, 0.8437, 0.9275], ["O", 0.4233, 0.6199, 0.5985], ["O", 0.903, 0.3875, 0.0045], ["Al", 0.942, 0.6209, 0.5781], ["Al", 0.7273, 0.2532, 0.8774], ["O", 0.2441, 0.7525, 0.5051], ["O", 0.9714, 0.1408, 0.9403], ["O", 0.8289, 0.3377, 0.8974], ["Al", 0.3215, 0.8651, 0.5225], ["O", 0.012, 0.9252, 0.6802], ["O", 0.157, 0.1428, 0.9814], ["O", 0.6515, 0.9988, 0.761], ["O", 0.9253, 0.2522, 0.5518], ["Al", 0.3386, 0.2946, 0.7985], ["O", 0.7466, 0.7352, 0.8996], ["O", 0.0626, 0.6717, 0.5511], ["O", 0.3308, 0.265, 0.674], ["O", 0.5898, 0.8057, 0.7712], ["O", 0.3726, 0.1774, 0.6104], ["Al", 0.1067, 0.7165, 0.504], ["Al", 0.4506, 0.1943, 0.6592], ["Al", 0.4012, 0.7667, 0.8652], ["O", 0.2327, 0.4484, 0.717], ["O", 0.0226, 0.2098, 0.7908], ["Al", 0.697, 0.2001, 0.7009], ["Al", 0.5555, 0.9026, 0.8923], ["O", 0.9132, 0.7129, 0.6825], ["O", 0.8226, 0.9129, 0.6281], ["O", 0.516, 0.0453, 0.8984], ["O", 0.0096, 0.3688, 0.8587], ["O", 0.0349, 0.8411, 0.5051], ["Al", 0.9019, 0.3587, 0.7024], ["O", 0.8674, 0.5553, 0.6176], ["Al", 0.696, 0.1152, 0.7929], ["O", 0.9219, 0.1523, 0.8696], ["O", 0.4136, 0.3268, 0.753], ["O", 0.0615, 0.6107, 0.621], ["Al", 0.7289, 0.7477, 0.7703]]}, "definitions": "The barrier for holes is the channel's valence edge less the insulator's, and that for electrons is the insulator's conduction edge less the channel's. By our own rule, the glass's valence edge passes over one filled level for every 20 anions, which in oxides usually puts it 0.2 to 0.7 eV under the highest, and with nitrogen can put it further. Its conduction edge passes over up to as many empty levels that are spread over fewer than ten atoms.", "run_times": ["r²SCAN and HSE06 on the channel's crystal in our DFT code (8 atoms): 52 s on 16 vCPUs (AMD EPYC).", "melt, quench and vibrations of the glass with PET-MAD, 6 runs (125 atoms): 1,840 to 2,189 s each on 4 vCPUs (Intel Xeon).", "r²SCAN relaxation of the glass in our DFT code, 6 runs (125 atoms): 111 to 282 s each on 16 vCPUs (AMD EPYC, Intel Xeon).", "levels of the glass in our DFT code, once with HSE06 and twice with dielectric-dependent PBE0, 6 runs (125 atoms): 141 to 354 s each on 16 vCPUs (AMD EPYC, Intel Xeon).", "melt and quench of the insulator on the channel with PET-MAD, 10 runs (285 atoms): 770 to 1,747 s each on 16 vCPUs (AMD EPYC, Intel Xeon).", "r²SCAN relaxation of the stack in our DFT code, 10 runs (285 atoms): 229 to 521 s each on 16 vCPUs (AMD EPYC, Intel Xeon)."]}